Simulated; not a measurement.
{"formula": "Ag5Al7", "space_group": "Pm", "property": "optical response and colour of a metal", "method": {"name": "r²SCAN", "program": "dft", "known_error": "In our tests on 21 metals, its reflectance near 633 nm missed the measured one by 4 percentage points in the median, but by 19 to 28 in copper, TiN and AuAl₂, and in an earlier test by 38 in VN."}, "notes": ["The spectrum is that of independent particles, without local fields or spin–orbit coupling. The free electrons' damping isn't calculated, but taken as 0.1 eV. The transitions between bands are smeared by 0.1 eV, and their lifetimes, which would smooth peaks and dips, are left out.", "A reflectance is a flat surface's at normal incidence, and the colour is that of its mirror reflection in daylight. They and ε are means over polarisations. The film is free-standing and has that mean ε, and the sunlight is AM1.5G. The sphere is far smaller than the wavelength, and a value for a range is a mean over photon energy.", "r²SCAN puts the filled d bands of Ag too high, so any transitions from them begin too low, in a true metal by some tenths of an eV.", "The lowest plasmon is taken as the first energy at which ε₁ rises through zero with an ε₂ under 2, or under 5 if that zero is sharp. The strongest peak of energy loss can lie far higher. Over 8 eV ε₁ often grazes zero, so the plasmon can be many eV wide, and another zero could have counted. Its energy hasn't been tested against measurement."], "values": {"unscreened_plasma_energy_of_free_electrons_eV": 6.8, "least_unscreened_plasma_energy_over_polarisations_eV": 5.79, "polarisation_of_plasmon_and_onset": "in the direction in which the crystal conducts best", "lowest_plasmon_eV": 14.17, "interband_onset_eV": null, "reflectance_percent": {"450 nm": 75, "550 nm": 75, "633 nm": 76, "650 nm": 77}, "permittivity_at_633_nm": {"ε1": -22, "ε2": 23}, "interband_ε2": {"0.5 eV": 153, "0.75 eV": 86, "1 eV": 55, "1.25 eV": 38, "1.5 eV": 28, "2 eV": 22, "3 eV": 12, "5 eV": 2.9}, "plasmonic_quality_−ε1/ε2_at_633_nm": 0.96, "colour_CIELAB": {"L*": 90, "a*": 0, "b*": 0, "C*": 0}, "sunlight_absorbed_by_an_opaque_piece_percent": 19, "daylight_through_a_10_nm_film_percent": 16, "width_of_hyperbolic_range_eV": 0.0, "absorption_of_a_small_sphere_in_water_um2_per_um3": {"400 to 700 nm": 9.3, "700 to 1350 nm": 2.0}, "mean_interband_ε2_from_800_to_2500_nm": 64}, "structure": {"cell": {"a": 5.663, "b": 3.952, "c": 9.251, "beta": 107.82}, "sites": [["Ag", "1a", 0, 0, 0], ["Ag", "1a", 0.1876, 0, 0.3433], ["Ag", "1a", 0.4915, 0, 0.9953], ["Ag", "1b", -0.0017, 0.5, 0.5174], ["Ag", "1b", 0.8278, 0.5, 0.1783], ["Al", "1a", 0.3391, 0, 0.673], ["Al", "1a", 0.6728, 0, 0.3361], ["Al", "1a", 0.8284, 0, 0.6744], ["Al", "1b", 0.1644, 0.5, 0.8384], ["Al", "1b", 0.3277, 0.5, 0.1691], ["Al", "1b", 0.5036, 0.5, 0.5087], ["Al", "1b", 0.6691, 0.5, 0.8444]], "relaxed_in": "r²SCAN", "starting_structure": "a calculated one from the Alexandria database"}, "ground_state": {"method": "r²SCAN", "program": "dft", "energy_above_hull_meV_per_atom": 43, "magnetic_order": "none"}, "notes_on_the_results": {"notes": ["The free electrons' plasma energy is 6.80 eV (7.9 along b, 6.6 nearly perpendicular to the ab plane and 5.8 at 5° from a). The plasmon is given for light polarised in the direction in which the crystal conducts best. With the transitions between bands, the lowest plasmon lies at 14.17 eV, where that polarisation's ε₁ rises through zero and ε₂, with the free electrons' part, is 0.87.", "For light polarised in the direction in which the crystal conducts best, the ε₂ of the transitions between bands is already over 1 at 0.3 eV, the lowest energy that is looked at, so no onset is given. A clear window, in which it stays under 1 just above the plasmon, is looked for only where the plasmon lies under 5 eV.", "At 633 nm, depending on the polarisation, the reflectance runs from 73 to 79%, a contrast of 7 points by the unrounded values.", "The absorption of a small sphere of it in water has no strong, clear peak between 0.5 and 5 eV, but rises to 153 μm² per μm³ by 5 eV. The sphere's plasmon needs ε₁ near −3.5 and a small ε₂.", "The remaining notes are on the crystal's structure and ground state.", "Another structure of this formula, one from Alexandria in space group Amm2, lies 8 meV per atom below the crystal."]}, "run_times": {"this_property": ["r²SCAN single point with independent-particle optics (12 atoms, 324 k-points, 162-point k-mesh for the optics, 120 bands, k·p interpolation between the k-points): 66 s on 16 vCPUs (Intel Xeon)."]}}